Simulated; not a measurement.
{"formula": "Cs2Cu3PaCl12", "space_group": "R-3m", "property": "relaxed structure and formation energy", "method": {"name": "r²SCAN+U+rVV10 (U = 3 eV on Cu)", "program": "dft", "known_error": "On oxides, oxysalts and halides of mono- and divalent Cu in our tests, each left out of the fit of its elements' energies, it missed measured formation enthalpies by 0.02 eV per atom on average."}, "notes": ["A learned potential took the relaxation's first steps, and DFT finished it. No distortion of lower symmetry was looked for, except any that an order of spins or orbitals brings, so the crystal may be unstable against one.", "The hull is built from a list of measured and predicted phases of these elements, in the same method. Most of those were relaxed by a learned potential and then loosely by DFT, which in a few left the potential's cell as it was.", "The energies of the metals with a U, and of O₂, F₂ and Cl₂, each have a shift that is fitted to measured formation enthalpies.", "A label such as Cl1 counts that element's sites, in the structure's order.", "The formation energy is relative to bcc Cs, Cu's fitted energy, tetragonal Pa and Cl₂'s fitted energy.", "Our list of phases has no other structure of this formula, so none was compared.", "Few compounds of Pa have been made, so a missing competing phase is likelier than usual.", "Protactinium has no stable isotope, so this crystal is radioactive.", "r²SCAN+U+rVV10 can choose the wrong magnetic order, or give one to a crystal that really has none."], "caution": "Some of these results are doubtful; see the notes after them.", "structure": {"cell": {"a": 8.611, "c": 25.989}, "sites": [["Cs", "6c", 0, 0, 0.4173], ["Cu", "9d", 0.5, 0, 0.5], ["Pa", "3a", 0, 0, 0], ["Cl", "18h", 0.1311, 0.8689, 0.1786], ["Cl", "18h", 0.1429, 0.8571, 0.9457]], "relaxed_in": "r²SCAN+U+rVV10 (U = 3 eV on Cu)", "before_relaxation": {"source": "a calculated one from the Alexandria database", "space_group": "R-3m", "cell": {"a": 8.626, "c": 28.853}, "sites": [["Cs", "6c", 0, 0, 0.4204], ["Cu", "9d", 0.5, 0, 0.5], ["Pa", "3a", 0, 0, 0], ["Cl", "18h", 0.1303, 0.8697, 0.1796], ["Cl", "18h", 0.1415, 0.8585, 0.9498]]}}, "values": {"formation_energy_eV_per_atom": -1.516, "energy_above_hull_meV_per_atom": 78, "band_gap_eV": 0.0, "states_at_fermi_level_per_eV_per_atom": 0.09, "unenhanced_sommerfeld_coefficient_mJ_per_K2_per_mol_of_atoms": 0.22, "density_g_per_cm3": 3.32, "volume_Å3_per_atom": 30.9, "magnetic_order": "ferrimagnetic", "kind_of_order_is_decided_in_this_method": null, "net_moment_μB_per_formula_unit": 0.0, "formation_energy_with_spin_orbit_eV_per_atom": -1.52, "band_gap_with_spin_orbit_eV": 0.0, "states_at_fermi_level_with_spin_orbit_per_eV_per_atom": null, "dimensions_of_bonding": 2, "is_polar": false, "nearest_neighbours_Å": {"Cu–Cl": 2.29, "Pa–Cl": 2.56, "Cs–Cl": 3.53}, "neighbours": {"Cs": "6 Cl (3 at 3.53 and 3 at 3.89 Å) [6 more Cl at 4.39 Å]", "Cu": "6 Cl (4 at 2.29 and 2 at 2.94 Å)", "Pa": "6 Cl at 2.56 Å [PaCl₆ octahedron]", "Cl1": "2 Cu at 2.29 Å (140° apart) and 2 Cs at 3.53 and 3.89 Å", "Cl2": "1 Pa at 2.56 Å and 1 Cu at 2.94 Å"}, "lowest_mixture_of_other_formulas": [{"formula": "CsPaCl6", "space_group": "C2/c", "share_of_atoms": 0.444, "formation_energy_eV_per_atom": -2.236, "structure_is_by_analogy": true}, {"formula": "CsCuCl3", "space_group": "P6_122", "share_of_atoms": 0.222, "formation_energy_eV_per_atom": -1.427, "structure_is_from": "the Materials Project"}, {"formula": "CuCl2", "space_group": "C2/m", "share_of_atoms": 0.167, "formation_energy_eV_per_atom": -0.754, "structure_is_from": "the Materials Project"}, {"formula": "CsCu6Cl8", "space_group": "R-3", "share_of_atoms": 0.167, "formation_energy_eV_per_atom": -0.941, "structure_is_from": "Alexandria"}], "energy_above_that_mixture_meV_per_atom": 78}, "notes_on_the_results": {"notes": ["The values with spin–orbit coupling rest on a further run, with no atom moved and the spins started along c. All the others leave it out. With Pa to Cm we haven't tested the coupling's effect on the formation energy against measurement, and it can differ much between functionals and between programs. The states vary steeply with energy near the Fermi level, so their average can be far from the density at that level itself.", "The states at the Fermi level are averaged over about 0.1 eV. Its bands overlap so little that this average may be what gives it most of them, so they and the Sommerfeld coefficient are only rough.", "Through its 6 Cl, Cu shares corners with 4 Cu (Cu–Cl–Cu 140°) and 2 Pa. Through its 6 Cl, Pa shares corners with 6 Cu. That count leaves out Cs.", "The strongest bonds, judged by their lengths, form layers and separate PaCl₆ groups, and the shortest contact between those is Cu–Cl at 2.94 Å.", "In its magnetic order, a distortion strains the crystal by up to 0.4% and shifts atoms by up to 0.05 Å, which is averaged out in the structure that is given. Before that averaging, 2/3 of Cu has 6 Cl (2 at 2.28, 2 at 2.32 and 2 at 2.93 Å) and 1/3 has 6 Cl (4 at 2.27 and 2 at 2.97 Å).", "Occupations of the d shells' natural orbitals, out of 1 for each spin, with U = 3 eV on Cu: 2/3 of Cu, majority 1.00 × 3, 0.99, 0.96 and minority 1.00 × 3, 0.99, 0.74; 1/3 of Cu, majority 1.00 × 3, 0.99, 0.98 and minority 1.00 × 3, 0.99, 0.57.", "The electrons with a U may settle in several states, and this is the lowest that a search found in this cell.", "Any gap is under 0.05 eV, as the valence and conduction bands touch or nearly do.", "With spin–orbit coupling it has no gap, as the valence and conduction bands, of both spins together, overlap by at least 0.02 eV. Without it there is none, as they overlap by at least 0.03 eV. The two overlaps come from different k-points, so a change in them needn't all be the coupling's.", "The crystal comes out as a metal with its U, which suits insulators: a U favours moments, and an order of charges or orbitals that would open a gap can be missed."]}, "run_times": {"relaxation_and_ground_state": ["The learned potential PET-MAD, first guess at the structure, which DFT may not use (18 atoms): 9 s on 4 vCPUs (AMD EPYC).", "r²SCAN+U+rVV10 single point, 4 runs (18 atoms): from 42 s (4×4×4 k-mesh, light settings) to 91 s (25 k-points, spin-polarised) on 4 vCPUs (Intel Xeon), summing to 4.7 min.", "r²SCAN+U+rVV10 single point, 23 runs: from 18 s (18 atoms, 60 k-points, light settings) to 7.0 min (36 atoms, 32 k-points, spin-polarised, light settings) on 16 vCPUs, summing to 38 min.", "r²SCAN+U+rVV10 relaxation, 15 runs (spin-polarised): from 86 s (18 atoms, 72 k-points, 4 steps) to 71 min (36 atoms, 100 k-points, 4 steps) on 16 vCPUs, summing to 5.4 h.", "r²SCAN+U+rVV10 search for the lowest filling of the orbitals, 2 runs (18 atoms, spin-polarised, light settings): 3.5 min (9 k-points) and 10 min (6 k-points) on 4 vCPUs (Intel Xeon).", "r²SCAN+U+rVV10 single point with band energies, 5 runs (18 atoms, 200 k-points, spin-polarised): from 74 s (bands at 61 k-points) to 3.0 min (bands at 138 k-points) on 16 vCPUs, summing to 12 min.", "r²SCAN+U+rVV10 single point with density of states (18 atoms, 36 k-points, 288-point k-mesh for the density of states, spin-polarised): 84 s on 16 vCPUs (Intel Xeon).", "r²SCAN+U+rVV10+SOC single point with density of states (18 atoms, 36 k-points, 288-point k-mesh for the density of states): 15 min on 16 vCPUs (Intel Xeon).", "r²SCAN+U+rVV10+SOC single point with band energies (18 atoms, 36 k-points, bands at 16 k-points): 4.8 min on 16 vCPUs (Intel Xeon).", "Together these used 106 vCPU-hours."]}}